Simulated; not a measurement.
{"formula": "Li2PbMg3O6", "space_group": "C2/m", "property": "refractive index and optical absorption", "method": {"name": "r²SCAN by independent particles, moved to HSE06's gap, without excitons, local fields, phonons or spin–orbit coupling", "program": "dft", "known_error": "In our tests on 54 crystals with direct gaps over 1.2 eV, it missed the refractive index measured below the gap by 3% on average, while Abbe numbers were about a quarter too high, and absorption near the edge was often only half the measured."}, "notes": ["If p, d or f levels of Pb form a band edge, spin–orbit coupling mixes them, which can shrink the spread between polarisations.", "The onsets share the error of HSE06's gap. In our tests on 150 semiconductors to which it gave 1 to 4 eV, HSE06 missed the measured gap by 0.3 eV on average, and was up to about 1 eV too narrow in ionic ones.", "The remaining notes are on the crystal's structure and ground state.", "The gap in r²SCAN is typically 20 to 30% too narrow, by our tests."], "structure": {"cell": {"a": 5.248, "b": 9.088, "c": 5.288, "beta": 109.15}, "sites": [["Li", "4g", 0, 0.3354, 0], ["Pb", "2a", 0, 0, 0], ["Mg", "2d", 0, 0.5, 0.5], ["Mg", "4h", 0, 0.172, 0.5], ["O", "4i", 0.2401, 0, 0.7382], ["O", "8j", 0.2465, 0.3359, 0.7329]], "relaxed_in": "r²SCAN", "starting_structure": "a calculated one from the Alexandria database"}, "values": {"refractive_index_at_long_wavelengths": 1.89, "electronic_permittivity": 3.59, "refractive_index_at_589_nm": 1.94, "refractive_index_at_589_nm_by_polarisation": {"along b": 1.92, "nearly perpendicular to the bc plane": 1.93, "at 7° from c": 1.98}, "birefringence_at_long_wavelengths": 0.059, "birefringence_at_589_nm": 0.067, "abbe_number": 24, "onset_of_direct_absorption_at_1_per_μm_eV": 3.77, "onset_above_band_gap_eV": 0.23, "onset_of_direct_absorption_at_10_per_μm_eV": 4.14, "direct_absorption_at_589_nm_per_μm": 0, "efficiency_of_an_ideal_solar_cell_0.5_μm_thick_by_direct_absorption_percent": 0.3}, "ground_state": {"method": "r²SCAN", "program": "dft", "energy_above_hull_meV_per_atom": 8, "magnetic_order": "none"}, "notes_on_the_results": {"notes": ["Every transition is moved up by 0.98 eV, which makes the least direct gap 3.76 eV, as in HSE06. The band gap in HSE06 is 3.54 eV, and without phonons nothing is absorbed between the two.", "The transition across r²SCAN's least direct gap, at Γ, is allowed: its Kane energy 2|p|²/m is 3.19 eV, as a mean over polarisations. That is summed over the 2 transitions within about 0.03 eV of the lowest. Another strong transition lies only 0.13 eV higher, and isn't counted.", "Some polarisation reaches 1 per μm at 3.76 eV, and at 3.86 eV all of them do, a spread of 0.10 eV. The first polarisation lies nearly perpendicular to the bc plane and the last at 10° from c, 85° apart.", "Up to 11 eV, the mean ε₂, smoothed by 0.1 eV, has peaks of 2.1 at 4.9 eV, 2.8 at 6.2 eV and 4.8 at 9.0 eV."]}, "run_times": {"this_property": ["HSE06 single point with band energies (12 atoms, 84 k-points, bands at 6 k-points): 18 s on 16 vCPUs (Intel Xeon).", "r²SCAN single point with independent-particle optics (12 atoms, 135 k-points, 73 bands, k·p interpolation between the k-points): 43 s on 4 vCPUs (Intel Xeon).", "r²SCAN single point with independent-particle optics (12 atoms, 135 k-points, 1 k-point for the optics, 18 empty bands): 15 s on 4 vCPUs (Intel Xeon).", "Together these used 8.7 vCPU-minutes."]}}